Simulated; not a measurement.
{"formula": "Ag6ZnAl5", "space_group": "C2/m", "property": "Bader charges", "method": {"name": "r²SCAN, with Bader's analysis of the density", "program": "our DFT code", "known_error": "In our tests on over 100 crystals, our DFT code's and VASP's mean charges of an element differed by 0.01 e in the median, and by about 0.3 e at most, in perchlorates, where our DFT code's match a calculation with all the electrons."}, "notes": ["A Bader charge is not an oxidation state: in a salt it's usually smaller, and in an alloy it also counts how the atoms share the space.", "Our own script averages the atoms' charges, and gives any maximum of the density on a bond between two like atoms of a non-metal or metalloid to those atoms.", "Electrons between the atoms, as in an electride, count as an atom's unless the density has a maximum there."], "values": {"mean_charges_e": {"Ag": -0.61, "Zn": -0.02, "Al": 0.74}, "mean_basin_volumes_Å3": {"Ag": 19.2, "Zn": 15.1, "Al": 13.0}}, "structure": {"cell": {"a": 9.101, "b": 8.631, "c": 5.068, "beta": 101.13}, "sites": [["Ag", "4i", 0.2507, 0, 0.7479], ["Ag", "8j", 0.2488, 0.3329, 0.7504], ["Zn", "2a", 0, 0, 0], ["Al", "2d", 0, 0.5, 0.5], ["Al", "4g", 0, 0.332, 0], ["Al", "4h", 0, 0.1655, 0.5]], "relaxed_in": "r²SCAN", "starting_structure": "a calculated one from the Alexandria database"}, "ground_state": {"method": "r²SCAN", "program": "our DFT code", "energy_above_hull_meV_per_atom": 34, "magnetic_order": "none"}, "run_times": {"this_property": ["Our DFT code, r²SCAN single point with Bader charges (12 atoms, 480 k-points): 20 s on 16 vCPUs (Intel Xeon)."]}}